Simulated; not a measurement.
{"title": "AsH₃(g) → AsH₂* + H*, at the two atoms of one dimer (bare Si and bare Si) on otherwise H-covered Si(001)-2×1", "sort": "dissociative adsorption", "process": "epitaxy on Si from the vapour, or its doping, pretreatment or contamination", "equation": "AsH₃(g) → AsH₂* + H*", "surface": "H-covered Si(001)-2×1: rows of dimers, eight to a cell. Each dangling bond bears H, except at the reacting site. The site is the two atoms of one dimer (Si and Si), which are bare. What it costs to uncover a site isn't counted. In the equation, * marks a group on the surface.", "molecules": ["arsine"], "series": [{"series": "dissociative adsorption, as the reaction changes (crystal: Si; face: (001)-2×1; cover of the other sites: H; at the two atoms of one dimer (bare Si and bare Si))", "what_changes": "the reaction", "here": "AsH₃(g) → AsH₂* + H*"}, {"series": "dissociative adsorption, as the cover of the other sites changes (reaction: AsH₃(g) → AsH₂* + H*; crystal: Si; face: (001)-2×1; at the two atoms of one dimer (bare Si and bare Si))", "what_changes": "the cover of the other sites", "here": "H"}, {"series": "dissociative adsorption, as the crystal changes (reaction: AsH₃(g) → AsH₂* + H*; face: (001)-2×1; cover of the other sites: H; site: the two atoms of one dimer)", "what_changes": "the crystal", "here": "Si, at the two atoms of one dimer (bare Si and bare Si)"}, {"series": "dissociative adsorption, as the face changes (reaction: AsH₃(g) → AsH₂* + H*; crystal: Si; cover of the other sites: H)", "what_changes": "the face", "here": "(001)-2×1, at the two atoms of one dimer (bare Si and bare Si)"}, {"series": "dissociative adsorption, as the site changes (reaction: AsH₃(g) → AsH₂* + H*; crystal: Si; face: (001)-2×1; cover of the other sites: H)", "what_changes": "the site", "here": "at the two atoms of one dimer (bare Si and bare Si)"}, {"series": "dissociative adsorption, as the site's atoms change (reaction: AsH₃(g) → AsH₂* + H*; crystal: Si; face: (001)-2×1; cover of the other sites: H; site: the two atoms of one dimer)", "what_changes": "the site's atoms", "here": "at the two atoms of one dimer (bare Si and bare Si)"}], "method": {"slab": "The slab has 7 atomic layers, and was built at the bulk's r²SCAN+rVV10 lattice constants. Its lowest two layers are held, as is the underside's ending of H. The top's reconstruction and cover were chosen, and weren't tested against others. For this record DFT relaxed all but the 64 held atoms of the slab's 158 (Si₁₁₂H₄₆), in a periodic cell of 15.37 by 15.37 Å at 90° (2.36 nm²) that is 27.5 Å high.", "dft": "Plane-wave PAW DFT in our DFT code, with a cutoff of 510 eV (around which the plane waves fade out), the single k-point (0.25, 0.25), Gaussian smearing of 0.02 eV and a dipole correction. Each gas is one molecule in a box, at the same cutoff. Structures were converged on r²SCAN+rVV10's own forces, to 0.03 eV/Å unless a doubt says otherwise, by our optimiser, in which a learned potential only chooses the next point. Each energy is then a single point with a search for lower electronic states, magnetic ones included. The values in HSE06-D3(BJ), rev-vdW-DF2 and RPBE are such single points on r²SCAN+rVV10's structures, and not those methods' own minima or saddles. RPBE has no dispersion term, so can put a state that dispersion binds, as it does a large adsorbed molecule, far too high.", "search": "Paths were searched with the potential PET-MAD (PET-MAD-S 1.6, learned from r²SCAN without spin), with D3(BJ) added. From 2 choices of reacting atoms it relaxed 109 poses with the bonds half made, tried to climb from 15 of them to saddles, and drove the bonds from 10 other starts, and found 21 paths, repeats included. 4 of the lowest paths were then tried in DFT. The record gives one that runs downhill from the gas if there is one, and otherwise the lowest, preferring those without side reactions. Each saddle has a negative curvature in DFT, and was followed down on both sides. A lower path, or another reaction altogether, may exist. Any barrier between the gas and the path's start wasn't searched for in DFT.", "clusters": "A value “on a cluster” is the slab's in HSE06-D3(BJ), plus the named method's less HSE06-D3(BJ)'s on H15AsSi9, which is cut from each structure around the reacting atoms, with H on its 12 cut bonds. A gas is its own cluster. Those runs are our DFT code's, all-electron and scalar-relativistic, with the functionals in x2c-TZVPPall with added diffuse functions, and with no counterpoise correction. CCSD(T) is on restricted Hartree–Fock orbitals, with a frozen core and frozen natural orbitals, in x2c-TZVPPall, and MP2 adds the step to x2c-QZVPPall with diffuse functions, without extrapolating. Whatever the cluster leaves out, such as most of a molecule's binding by dispersion, stays the hybrid's. As a test of the cut, the change from r²SCAN+rVV10 to HSE06-D3(BJ) in the barrier differs by 0.02 eV between cluster and slab, or 5% of that value.", "zero_point_terms": "They are harmonic, from the vibrations of 10 atoms at and around the reacting bonds, with all the others held. Each is for r²SCAN+rVV10's own states, and needn't suit a method whose value is between others.", "warnings": "The optimiser's points go through the program's interface for dynamics, which can warn of a trajectory's energy whenever the search jumps to an unrelated structure. A real change of electronic state at a given structure shows against its single point, and is then listed as a doubt."}, "known_errors": ["This sort of step missed our check against measurements. Against 3 measured activation energies of hydrides' and HCl's sticking on Si(001) and Ge(001), with zero-point terms added and the lowest of our mechanisms for each, r²SCAN+rVV10 was off by 0.33 eV on average (98% of their mean size), and too low in each. On the same structures the error was 0.26 eV (77%) in HSE06-D3(BJ), 0.21 eV (62%) in rev-vdW-DF2, 0.19 eV (57%) in RPBE. An apparent activation energy of sticking is only a rough measure of the saddle's energy from the gas.", "In 94 random steps of this kind, a second search with two to four times the tries found a path more than 0.1 eV lower, or one with no barrier, in 6, where barriers averaged 1.0 eV. Six slower ones hadn't ended, and neither search can find a mechanism that wasn't among its routes.", "On our structures, mostly of non-metals, VASP's single points repeated 133 of r²SCAN+rVV10's barriers to 0.008 eV on average (1% of their mean size), and 159 reaction energies to 0.012 eV (1%). A finer k-mesh moved such values by under 0.01 eV on average (under 1%), and by 0.17 eV at most.", "Energies are electronic ones, extrapolated to no smearing, with no zero-point, thermal or entropy terms and no spin–orbit coupling. They hold for this slab and coverage, and the slab's size wasn't varied for this case."], "reacting_bonds": {"site_and_mechanism": "AsH₂ goes to a surface Si atom and H to the other", "bonds_to_form": ["As159–Si11", "H160–Si12"], "bonds_to_break": ["As159–H160"]}, "outcome": "One saddle was found on the path.", "values": [{"quantity": "barrier", "definition": "The energy of the saddle less that of the path's start.", "eV": {"r²SCAN+rVV10": 0.47, "CCSD(T) on a cluster": 0.64, "HSE06-D3(BJ)": 0.52, "rev-vdW-DF2": 0.46, "RPBE": 0.45, "ωB97M-V on a cluster": 0.73}, "agreement": "The slab's 3 methods with dispersion span 0.06 eV, or 13% of r²SCAN+rVV10's value.", "zero_point_term_to_add_eV": {"r²SCAN+rVV10": -0.08}}, {"quantity": "saddle's energy from the gas", "definition": "The energy of the saddle less that of the reactants apart. It's negative where the saddle lies below the gas's level.", "eV": {"r²SCAN+rVV10": -0.34, "CCSD(T) on a cluster": -0.17, "HSE06-D3(BJ)": -0.48, "rev-vdW-DF2": -0.25, "RPBE": 0.14, "ωB97M-V on a cluster": -0.16}, "agreement": "The slab's 3 methods with dispersion agree on the sign, and span 0.23 eV, or 68% of r²SCAN+rVV10's value. RPBE, without dispersion, has the opposite sign to r²SCAN+rVV10.", "zero_point_term_to_add_eV": {"r²SCAN+rVV10": -0.01}}, {"quantity": "reverse barrier", "definition": "The energy of the saddle less that of the path's end.", "eV": {"r²SCAN+rVV10": 2.3, "CCSD(T) on a cluster": 2.47, "HSE06-D3(BJ)": 2.25, "rev-vdW-DF2": 2.16, "RPBE": 2.16, "ωB97M-V on a cluster": 2.54}, "agreement": "The slab's 3 methods with dispersion span 0.14 eV, or 6% of r²SCAN+rVV10's value.", "zero_point_term_to_add_eV": {"r²SCAN+rVV10": -0.07}}, {"quantity": "adsorption energy", "definition": "The energy of the path's start less that of the reactants apart. It's negative where the gas binds. In that state Si11–As159 formed already, though none of the step's bonds has parted. Only places near the reacting sites were searched.", "eV": {"r²SCAN+rVV10": -0.81, "CCSD(T) on a cluster": -0.8, "HSE06-D3(BJ)": -1.0, "rev-vdW-DF2": -0.7, "RPBE": -0.31, "ωB97M-V on a cluster": -0.89}, "agreement": "The slab's 3 methods with dispersion agree on the sign, and span 0.30 eV, or 37% of r²SCAN+rVV10's value. RPBE, without dispersion, has the same sign as r²SCAN+rVV10.", "zero_point_term_to_add_eV": {"r²SCAN+rVV10": 0.07}}, {"quantity": "reaction energy", "definition": "The energy of the path's end less that of the reactants apart. It's negative where the step releases energy. The product is the minimum in which this path ends, and may not be the lowest.", "eV": {"r²SCAN+rVV10": -2.63, "CCSD(T) on a cluster": -2.64, "HSE06-D3(BJ)": -2.72, "rev-vdW-DF2": -2.41, "RPBE": -2.02, "ωB97M-V on a cluster": -2.71}, "agreement": "The slab's 3 methods with dispersion agree on the sign, and span 0.31 eV, or 12% of r²SCAN+rVV10's value. RPBE, without dispersion, has the same sign as r²SCAN+rVV10.", "zero_point_term_to_add_eV": {"r²SCAN+rVV10": 0.06}}], "rate_constants": {"about": "log₁₀ of rates in s⁻¹ over one saddle at one site, by harmonic transition-state theory. Each takes its method's energies, and r²SCAN+rVV10's quantum vibrations of the atoms that the zero-point terms cover, with those under 50 cm⁻¹ raised to that. The spread is that of the methods with dispersion. It isn't the whole error, since tunnelling, other paths, anharmonic motion and the other atoms' entropy are left out. None is given where a barrier is too low for the theory, or from a molecule that the method binds by under 3kT. They haven't been checked against measurements, and aren't rates of growth or etching.", "tables": [{"of": "From the gas over the saddle. It's for a free site and an ideal gas at 1 Torr, and holds while adsorbed molecules mostly desorb again. None is given where they would mostly fill the site.", "rates": [{"celsius": 400, "log10_per_second": {"r²SCAN+rVV10": 4.6, "CCSD(T) on a cluster": 3.3, "HSE06-D3(BJ)": null, "rev-vdW-DF2": 3.9, "RPBE": 1.0, "ωB97M-V on a cluster": 3.3}}, {"celsius": 600, "log10_per_second": {"r²SCAN+rVV10": 4.2, "CCSD(T) on a cluster": 3.2, "HSE06-D3(BJ)": null, "rev-vdW-DF2": 3.6, "RPBE": 1.4, "ωB97M-V on a cluster": 3.2}}, {"celsius": 800, "log10_per_second": {"r²SCAN+rVV10": 3.9, "CCSD(T) on a cluster": 3.1, "HSE06-D3(BJ)": 4.6, "rev-vdW-DF2": 3.5, "RPBE": 1.7, "ωB97M-V on a cluster": 3.1}, "spread_in_decades": 1.5}, {"celsius": 1000, "log10_per_second": {"r²SCAN+rVV10": 3.8, "CCSD(T) on a cluster": 3.1, "HSE06-D3(BJ)": 4.3, "rev-vdW-DF2": 3.4, "RPBE": 1.9, "ωB97M-V on a cluster": 3.1}, "spread_in_decades": 1.2}]}, {"of": "From the path's start over the saddle. The molecule can desorb instead, so this doesn't rank gases by how readily they react.", "rates": [{"celsius": 400, "log10_per_second": {"r²SCAN+rVV10": 9.6, "CCSD(T) on a cluster": 8.3, "HSE06-D3(BJ)": 9.2, "rev-vdW-DF2": 9.7, "RPBE": 9.7, "ωB97M-V on a cluster": 7.6}, "spread_in_decades": 2.1}, {"celsius": 600, "log10_per_second": {"r²SCAN+rVV10": 10.3, "CCSD(T) on a cluster": 9.3, "HSE06-D3(BJ)": 10.0, "rev-vdW-DF2": 10.3, "RPBE": 10.4, "ωB97M-V on a cluster": 8.8}, "spread_in_decades": 1.5}, {"celsius": 800, "log10_per_second": {"r²SCAN+rVV10": 10.7, "CCSD(T) on a cluster": 9.9, "HSE06-D3(BJ)": 10.5, "rev-vdW-DF2": 10.8, "RPBE": null, "ωB97M-V on a cluster": 9.5}, "spread_in_decades": 1.3}, {"celsius": 1000, "log10_per_second": {"r²SCAN+rVV10": 11.0, "CCSD(T) on a cluster": 10.4, "HSE06-D3(BJ)": 10.8, "rev-vdW-DF2": 11.1, "RPBE": null, "ωB97M-V on a cluster": 10.0}, "spread_in_decades": 1.1}]}, {"of": "Backwards from the path's end over the saddle.", "rates": [{"celsius": 400, "log10_per_second": {"r²SCAN+rVV10": -3.8, "CCSD(T) on a cluster": -5.1, "HSE06-D3(BJ)": -3.4, "rev-vdW-DF2": -2.8, "RPBE": -2.8, "ωB97M-V on a cluster": -5.7}, "spread_in_decades": 2.9}, {"celsius": 600, "log10_per_second": {"r²SCAN+rVV10": 0.1, "CCSD(T) on a cluster": -1.0, "HSE06-D3(BJ)": 0.4, "rev-vdW-DF2": 0.9, "RPBE": 0.8, "ωB97M-V on a cluster": -1.4}, "spread_in_decades": 2.3}, {"celsius": 800, "log10_per_second": {"r²SCAN+rVV10": 2.5, "CCSD(T) on a cluster": 1.7, "HSE06-D3(BJ)": 2.7, "rev-vdW-DF2": 3.2, "RPBE": 3.1, "ωB97M-V on a cluster": 1.3}, "spread_in_decades": 1.9}, {"celsius": 1000, "log10_per_second": {"r²SCAN+rVV10": 4.2, "CCSD(T) on a cluster": 3.5, "HSE06-D3(BJ)": 4.4, "rev-vdW-DF2": 4.7, "RPBE": 4.7, "ωB97M-V on a cluster": 3.2}, "spread_in_decades": 1.5}]}]}, "notes": ["In the potential, 1 of the 21 paths that were found reached the product with no saddle.", "HSE06-D3(BJ)'s values, and those on a cluster that build on them, are less sure, since the program warned of the surface before the step (dispersion reference change)."], "states": {"about": "All of these are r²SCAN+rVV10's, unless a key names another method. An atom's number is its place in the cell, and a bonded neighbour is any atom within about 1.3 times the sum of the covalent radii, which at a saddle can be a mere contact. Energies count from the surface before the step, with any arriving gas far away. An imaginary wavenumber is from DFT's curvature along a direction that the optimiser's model gave, so its size is a lower limit. Stiff vibrations are the harmonic ones above 1300 cm⁻¹, of the atoms around the reacting bonds alone. Bader's charges are left out where their basins were doubtful, and on a slab with covalent bonds between like atoms, where their signs can mislead. Löwdin's are on another scale, and are too positive by the electrons that their orbitals miss, as their mean shows. A slab's gap and edges are those of the whole thin slab at its k-points, surface states and underside included, so they aren't the material's own. Those points omit Γ, so they can overstate even the slab's gap, and serve only to compare states. Where a molecule has no bound empty level, its LUMO is a state of its box. The dipole is the whole cell's, and is positive where its positive end is on top.", "in_order": [{"state": "the surface before the step", "is": "a minimum", "bonded_neighbours_Å": {"Si11": "Si12 2.30, Si23 2.38, Si27 2.38", "Si12": "Si11 2.30, Si28 2.33, Si24 2.33"}, "loewdin_charges_e": {"Si11": -0.14, "Si12": 0.22, "mean of all atoms": 0.04}, "gap_eV": {"r²SCAN+rVV10": 1.17, "HSE06-D3(BJ)": 1.56}, "band_edges_from_the_vacuum_eV": {"r²SCAN+rVV10": {"highest_filled": -5.15, "lowest_empty": -3.97}, "HSE06-D3(BJ)": {"highest_filled": -5.33, "lowest_empty": -3.77}}, "dipole_e_Å": 0.14}, {"state": "the arriving gas", "is": "a molecule of AsH₃", "lengths_Å": {"As159–H160": 1.52}, "stiff_vibrations_per_cm": [2189, 2204, 2204], "bonded_neighbours_Å": {"As159": "H162 1.52, H161 1.52, H160 1.52", "H160": "As159 1.52"}, "loewdin_charges_e": {"As159": 0.09, "H160": 0.03, "mean of all atoms": 0.04}, "homo_lumo_gap_eV": {"r²SCAN+rVV10": 6.79, "HSE06-D3(BJ)": 6.85}}, {"state": "the path's start", "is": "a minimum", "energy_eV": -0.81, "lengths_Å": {"As159–Si11": 2.43, "H160–Si12": 4.15, "As159–H160": 1.5}, "stiff_vibrations_per_cm": [2217, 2261, 2273], "bonded_neighbours_Å": {"Si11": "Si27 2.36, Si23 2.36, Si12 2.40, As159 2.43", "Si12": "Si24 2.39, Si28 2.40, Si11 2.40", "As159": "H161 1.50, H160 1.50, H162 1.51, Si11 2.43", "H160": "As159 1.50"}, "loewdin_charges_e": {"Si11": 0.13, "Si12": -0.24, "As159": 0.43, "H160": 0.06, "mean of all atoms": 0.04}, "gap_eV": {"r²SCAN+rVV10": 1.61, "HSE06-D3(BJ)": 2.02}, "dipole_e_Å": 0.64}, {"state": "the saddle", "is": "a saddle", "energy_eV": -0.34, "lengths_Å": {"As159–Si11": 2.41, "H160–Si12": 2.25, "As159–H160": 1.61}, "angles_deg": {"H160–As159–Si11": 87, "As159–H160–Si12": 112}, "imaginary_wavenumber_per_cm": 791, "stiff_vibrations_per_cm": [1580, 2056, 2255], "bonded_neighbours_Å": {"Si11": "Si23 2.34, Si27 2.34, Si12 2.41, As159 2.41", "Si12": "Si28 2.38, Si24 2.38, Si11 2.41", "As159": "H161 1.50, H162 1.53, H160 1.61, Si11 2.41", "H160": "As159 1.61"}, "loewdin_charges_e": {"Si11": 0.11, "Si12": -0.2, "As159": 0.31, "H160": 0.06, "mean of all atoms": 0.04}, "gap_eV": {"r²SCAN+rVV10": 1.64, "HSE06-D3(BJ)": 2.03}, "dipole_e_Å": 0.56}, {"state": "the path's end", "is": "a minimum", "energy_eV": -2.63, "lengths_Å": {"As159–Si11": 2.38, "H160–Si12": 1.49, "As159–H160": 3.81}, "stiff_vibrations_per_cm": [2150, 2153, 2168], "bonded_neighbours_Å": {"Si11": "Si23 2.36, Si27 2.36, Si12 2.41, As159 2.38", "Si12": "H160 1.49, Si28 2.36, Si24 2.36, Si11 2.41", "As159": "H161 1.52, H162 1.52, Si11 2.38", "H160": "Si12 1.49"}, "loewdin_charges_e": {"Si11": 0.11, "Si12": 0.15, "As159": 0.02, "H160": -0.05, "mean of all atoms": 0.04}, "gap_eV": {"r²SCAN+rVV10": 1.97, "HSE06-D3(BJ)": 2.43}, "dipole_e_Å": 0.19}]}, "structures": {"about": "Positions in Å of the reacting groups and the atoms that hold them, with the vacuum along +z. The slab is periodic in its plane, so two bonded atoms may be printed a cell apart. The minima and saddles are r²SCAN+rVV10's.", "the path's start": "Si11 8.66 7.68 14.74; Si12 10.99 7.69 15.30; Si23 7.81 5.74 13.72; Si24 11.41 5.86 13.81; Si27 7.81 9.64 13.74; Si28 11.41 9.52 13.81; As159 7.60 7.61 16.93; H160 7.91 8.73 17.88; H161 7.95 6.44 17.79; H162 6.09 7.59 17.03", "the saddle": "Si11 8.55 7.69 14.77; Si12 10.92 7.69 15.18; Si23 7.79 5.73 13.75; Si24 11.42 5.82 13.80; Si27 7.79 9.65 13.74; Si28 11.41 9.56 13.80; As159 8.39 7.85 17.17; H160 9.97 8.17 17.16; H161 8.43 6.46 17.73; H162 7.28 8.45 18.02", "the path's end": "Si11 8.40 7.68 14.99; Si12 10.81 7.69 14.98; Si23 7.80 5.76 13.76; Si24 11.42 5.77 13.77; Si27 7.80 9.61 13.76; Si28 11.42 9.61 13.77; As159 7.62 7.81 17.24; H160 11.33 7.69 16.38; H161 8.03 6.37 17.52; H162 6.22 7.38 16.85"}, "run_times": ["relaxations with the learned potential PET-MAD and D3(BJ) (158 atoms): 36 s on 8 vCPUs (Intel Xeon).", "search for the step's paths with the learned potential PET-MAD and D3(BJ) (162 atoms): 2,596 s on 16 vCPUs (Intel Xeon).", "r²SCAN+rVV10 relaxation in our DFT code, with the learned potential PET-MAD choosing the steps, 4 runs (158 to 162 atoms): 59 to 124 s each on 16 vCPUs (AMD EPYC).", "r²SCAN+rVV10 single point in our DFT code, with a search for lower electronic states, 7 runs (158 to 162 atoms): 95 to 247 s each on 16 vCPUs (AMD EPYC).", "r²SCAN+rVV10 relaxation of a molecule in our DFT code, with the learned potential PET-MAD choosing the steps (4 atoms): 14 s on 8 vCPUs (AMD EPYC).", "r²SCAN+rVV10 single point of a molecule in our DFT code, with a search for lower electronic states (4 atoms): 15 s on 8 vCPUs (AMD EPYC).", "r²SCAN+rVV10 search for saddles and their ends in our DFT code, with the learned potential PET-MAD choosing the steps (162 atoms): 1,529 s on 16 vCPUs (AMD EPYC).", "rev-vdW-DF2 single point of a molecule in our DFT code, with a search for lower electronic states (4 atoms): 11 s on 8 vCPUs (AMD EPYC).", "RPBE single point of a molecule in our DFT code, with a search for lower electronic states (4 atoms): 7 s on 8 vCPUs (AMD EPYC).", "HSE06-D3(BJ) single point of a molecule in our DFT code, with a search for lower electronic states (4 atoms): 12 s on 8 vCPUs (AMD EPYC).", "rev-vdW-DF2 single point in our DFT code, with a search for lower electronic states (158 atoms): 67 s on 16 vCPUs (AMD EPYC).", "RPBE single point in our DFT code, with a search for lower electronic states (158 atoms): 57 s on 16 vCPUs (AMD EPYC).", "HSE06-D3(BJ) single point in our DFT code, with a search for lower electronic states (158 atoms): 22 s on one H200.", "rev-vdW-DF2 single points on 3 structures in our DFT code, with a search for lower electronic states (162 atoms): 251 s on 16 vCPUs (AMD EPYC).", "RPBE single points on 3 structures in our DFT code, with a search for lower electronic states (162 atoms): 173 s on 16 vCPUs (AMD EPYC).", "HSE06-D3(BJ) single points on 3 structures in our DFT code, with a search for lower electronic states (162 atoms): 72 s on one H200.", "r²SCAN+rVV10 force constants by finite differences in our DFT code, 4 runs (158 to 162 atoms): 352 to 694 s each on 16 vCPUs (AMD EPYC).", "r²SCAN+rVV10 force constants by finite differences in our DFT code (4 atoms): 38 s on 8 vCPUs (AMD EPYC).", "single points of a molecule or a capped cluster in HSE06-D3(BJ), ωB97M-V, r²SCAN+rVV10, in a triple-zeta basis, in our DFT code, 5 runs (4 to 25 atoms): 3 to 51 s each on 8 vCPUs (AMD EPYC).", "CCSD(T) of a molecule or a capped cluster in a triple-zeta basis, with MP2 in a quadruple-zeta one, in our DFT code, 4 runs (21 to 25 atoms): 60 to 152 s each on 32 vCPUs (AMD EPYC).", "CCSD(T) of a molecule or a capped cluster in a triple-zeta basis, with MP2 in a quadruple-zeta one, in our DFT code (4 atoms): 5 s on 8 vCPUs (AMD EPYC)."]}